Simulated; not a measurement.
{"formula": "LaSc3(BO3)4", "space_group": "R32", "property": "electric field gradients and quadrupole couplings", "method": {"name": "r²SCAN", "program": "dft", "known_error": "In our tests on 74 crystals, 83 quadrupole couplings of various elements lay typically 10% from the measured ones, and within 25% four times in five, though small ones can be far off."}, "notes": ["The gradients are for atoms at rest. Vzz is the tensor's principal value of largest size. A coupling is the size of eQVzz/h, for the isotope's tabulated quadrupole moment Q (Stone, IAEA, INDC(NDS)-0833, 2021). A site's number counts its element's sites in the structure's order.", "The remaining notes are on the crystal's structure and ground state.", "The gap in r²SCAN is typically 20 to 30% too narrow, by our tests."], "caution": "Some of these results are doubtful; see the notes after them.", "structure": {"cell": {"a": 9.836, "c": 7.97}, "sites": [["La", "3a", 0, 0, 0], ["Sc", "9d", 0.4513, 0, 0], ["B", "3b", 0, 0, 0.5], ["B", "9e", 0.5508, 0, 0.5], ["O", "9e", 0.1403, 0, 0.5], ["O", "9e", 0.4106, 0, 0.5], ["O", "18f", 0.0207, 0.8075, 0.1824]], "relaxed_in": "r²SCAN", "starting_structure": "a calculated one from the Materials Project"}, "values": {"sites": {"La": {"Vzz_1e21_V_per_m2": -7.43, "asymmetry": 0.0, "isotope": "139La", "quadrupole_coupling_size_MHz": 37.0, "highest_NQR_line_MHz": 7.93}, "Sc": {"Vzz_1e21_V_per_m2": -1.64, "asymmetry": 0.2, "isotope": "45Sc", "quadrupole_coupling_size_MHz": 8.71, "highest_NQR_line_MHz": 1.86}, "B1": {"Vzz_1e21_V_per_m2": 2.81, "asymmetry": 0.0, "Vzz_axis": "along c", "isotope": "11B", "quadrupole_coupling_size_MHz": 2.75, "highest_NQR_line_MHz": 1.38}, "B2": {"Vzz_1e21_V_per_m2": 2.74, "asymmetry": 0.06, "Vzz_axis": "at 89° to its shortest bond (to O)", "isotope": "11B", "quadrupole_coupling_size_MHz": 2.69, "highest_NQR_line_MHz": 1.35}, "O1": {"Vzz_1e21_V_per_m2": -6.36, "asymmetry": 0.82, "isotope": "17O", "quadrupole_coupling_size_MHz": 3.93, "highest_NQR_line_MHz": 1.07}, "O2": {"Vzz_1e21_V_per_m2": -5.26, "asymmetry": 0.94, "isotope": "17O", "quadrupole_coupling_size_MHz": 3.25, "highest_NQR_line_MHz": 0.869}, "O3": {"Vzz_1e21_V_per_m2": -5.57, "asymmetry": 0.9, "isotope": "17O", "quadrupole_coupling_size_MHz": 3.45, "highest_NQR_line_MHz": 0.927}}}, "ground_state": {"method": "r²SCAN", "program": "dft", "energy_above_hull_meV_per_atom": 0, "magnetic_order": "none"}, "notes_on_the_results": {"notes": ["By Löwdin's projections, B1's p orbital along the axis of Vzz holds 0.51 electrons, and the two across it 0.64 each on average; B2's p orbital along the axis of Vzz holds 0.51 electrons, and the two across it 0.64 each on average. These counts move charge from anions to cations, so they compare only between sites with like neighbours, and to about 0.03 electron. So small an imbalance says little about the gradient.", "Where the asymmetry is near 1, Vzz's sign and axis say little."]}, "run_times": {"this_property": ["r²SCAN single point with electric field gradients (20 atoms, 176 k-points): 13 s on 4 vCPUs (AMD EPYC).", "r²SCAN single point (20 atoms, 176 k-points): 14 s on 4 vCPUs (AMD EPYC).", "Together these used 1.8 vCPU-minutes."]}}